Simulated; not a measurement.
{"formula": "TiMnFeGa", "space_group": "F-43m", "property": "optical response and colour of a metal", "method": {"name": "r²SCAN", "program": "dft", "known_error": "In our tests on 21 metals, its reflectance near 633 nm missed the measured one by 4 percentage points in the median, but by 19 to 28 in copper, TiN and AuAl₂, and in an earlier test by 38 in VN."}, "notes": ["The spectrum is that of independent particles, without local fields or spin–orbit coupling. The free electrons' damping isn't calculated, but taken as 0.1 eV. The transitions between bands are smeared by 0.1 eV, and their lifetimes, which would smooth peaks and dips, are left out.", "A reflectance is a flat surface's at normal incidence, and the colour is that of its mirror reflection in daylight. They and ε are means over polarisations. The film is free-standing and has that mean ε, and the sunlight is AM1.5G. The sphere is far smaller than the wavelength, and a value for a range is a mean over photon energy. The dip is the lowest clear local minimum from 390 to 750 nm, and its place is only rough.", "These are the figures of the magnetic order that is given, and can change much with that order. The plasma energy and colour can be far off if the moments are false.", "The lowest plasmon is taken as the first energy at which ε₁ rises through zero with an ε₂ under 2, or under 5 if that zero is sharp. The strongest peak of energy loss can lie far higher. Over 8 eV ε₁ often grazes zero, so the plasmon can be many eV wide, and another zero could have counted. Its energy hasn't been tested against measurement.", "The remaining notes are on the crystal's structure and ground state.", "r²SCAN puts the magnetic metals Cr, Fe and Co too low in energy beside many of their compounds, so one that has been made can seem unstable, most of all where that element is among its competing phases.", "r²SCAN can give a metal moments that are too large, or that the real one lacks, and can choose the wrong order."], "values": {"unscreened_plasma_energy_of_free_electrons_eV": 4.37, "lowest_plasmon_eV": 16.6, "interband_onset_eV": null, "reflectance_percent": {"450 nm": 46, "550 nm": 45, "633 nm": 53, "650 nm": 52}, "permittivity_at_633_nm": {"ε1": 0.85, "ε2": 20}, "dip_in_reflectance": {"wavelength_nm": 520, "reflectance_percent": 44}, "interband_ε2": {"0.5 eV": 43, "0.75 eV": 41, "1 eV": 29, "1.25 eV": 18, "1.5 eV": 28, "2 eV": 19, "3 eV": 17, "5 eV": 10}, "colour_CIELAB": {"L*": 75, "a*": 6, "b*": 1, "C*": 7}, "sunlight_absorbed_by_an_opaque_piece_percent": 45, "daylight_through_a_10_nm_film_percent": 29, "absorption_of_a_small_sphere_in_water_um2_per_um3": {"400 to 700 nm": 14, "700 to 1350 nm": 5.9}, "mean_interband_ε2_from_800_to_2500_nm": 30}, "structure": {"cell": {"a": 6.027}, "sites": [["Ti", "4a", 0, 0, 0], ["Mn", "4c", 0.25, 0.25, 0.25], ["Fe", "4d", 0.75, 0.75, 0.75], ["Ga", "4b", 0.5, 0.5, 0.5]], "relaxed_in": "r²SCAN", "starting_structure": "a calculated one from the Open Quantum Materials Database"}, "ground_state": {"method": "r²SCAN", "program": "dft", "energy_above_hull_meV_per_atom": 37, "magnetic_order": "ferrimagnetic"}, "notes_on_the_results": {"notes": ["The mean ε₁ first rises through zero at 1.24 eV, but with an ε₂ of 19 that is too damped to count as a plasmon. The lowest zero that is sharp, or has little loss, is the plasmon at 16.60 eV.", "Up to 8 eV, the mean ε₂ of the transitions between bands has local peaks of 28 at 1.5 eV and 17 at 3.0 eV. It is already over 1 at 0.3 eV, the lowest energy that is looked at, so no onset is given. A clear window, in which it stays under 1 just above the plasmon, is looked for only where the plasmon lies under 5 eV.", "The absorption of a small sphere of it in water has no strong, clear peak between 0.5 and 5 eV, but rises to 51 μm² per μm³ by 5 eV. The sphere's plasmon needs ε₁ near −3.5 and a small ε₂."]}, "run_times": {"this_property": ["r²SCAN single point with independent-particle optics (4 atoms, 16×16×16 k-mesh, 64 bands, k·p interpolation between the k-points, spin-polarised): 57 s on 4 vCPUs (AMD EPYC)."]}}